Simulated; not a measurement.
{"formula": "Sn2P2S6", "space_group": "C2/m", "property": "relaxed structure and formation energy", "method": {"name": "r²SCAN+rVV10", "program": "dft", "known_error": "On crystals of molecules or chains in our tests, it missed measured formation enthalpies by 0.07 eV per atom and volumes by 3% on average. Its competing phases and elements may have used any of our builds. Put on one zero, their energies agreed within 0.13 meV per atom in nine of ten, but about one magnetic run in fifty ended in another state."}, "notes": ["A learned potential took the relaxation's first steps, and DFT finished it. No distortion of lower symmetry was looked for, except any that an order of spins or orbitals brings, so the crystal may be unstable against one.", "The values with spin–orbit coupling rest on a further run, with no atom moved. All the others leave it out.", "The hull is built from a list of measured and predicted phases of these elements, in the same method. Most of those were relaxed by a learned potential and then loosely by DFT, which in a few left the potential's cell as it was.", "A label such as S1 counts that element's sites, in the structure's order.", "The gap in r²SCAN+rVV10 is typically 20 to 30% too narrow, by our tests."], "values": {"formation_energy_eV_per_atom": -0.353, "energy_above_hull_meV_per_atom": 76, "cohesive_energy_eV_per_atom": 3.6, "band_gap_eV": 1.21, "gap_is_direct": false, "least_direct_gap_eV": 1.39, "density_g_per_cm3": 3.21, "volume_Å3_per_atom": 25.47, "magnetic_order": "none", "formation_energy_with_spin_orbit_eV_per_atom": -0.348, "band_gap_with_spin_orbit_eV": 1.19, "least_direct_gap_with_spin_orbit_eV": 1.38, "dimensions_of_bonding": 1, "is_polar": false, "nearest_neighbours_Å": {"P–S": 2.01, "Sn–S": 2.74}, "neighbours": {"Sn": "6 S (2 at 2.74, 2 at 2.88 and 2 at 3.29 Å)", "P": "3 S (2 at 2.01 and 1 at 2.08 Å) and 1 P at 2.24 Å", "S1": "1 P at 2.08 Å and 2 Sn at 2.74 Å", "S2": "1 P at 2.01 Å and 2 Sn at 2.88 and 3.29 Å"}, "shortest_distances_of_other_pairs_Å": {"Sn–Sn": 3.86}, "lowest_mixture_of_other_formulas": [{"formula": "SnS2", "space_group": "P-3m1", "share_of_atoms": 0.45, "formation_energy_eV_per_atom": -0.521, "structure_is_from": "the Materials Project"}, {"formula": "SnP2S6", "space_group": "R3", "share_of_atoms": 0.45, "formation_energy_eV_per_atom": -0.373, "structure_is_from": "the Materials Project"}, {"formula": "P", "share_of_atoms": 0.1}], "energy_above_that_mixture_meV_per_atom": 49}, "measured": ["Measured on Sn2P2S6 (monoclinic, second modification): density 3.56 g/cm³.", "Measured on Sn2P2S6 (monoclinic, first modification): density 3.54 g/cm³.", "Measured on SnPS3 (P21/c): volume 22.66 Å³/atom (diffraction)."], "structure": {"cell": {"a": 6.133, "b": 12.763, "c": 6.839, "beta": 107.93}, "sites": [["Sn", "4g", 0, 0.158, 0], ["P", "4i", 0.4454, 0, 0.828], ["S", "4i", 0.2468, 0, 0.2398], ["S", "8j", 0.225, 0.3663, 0.2707]], "relaxed_in": "r²SCAN+rVV10", "before_relaxation": {"source": "a calculated one from the Alexandria database", "space_group": "C2/m", "cell": {"a": 6.357, "b": 12.474, "c": 7.502, "beta": 107.34}, "sites": [["Sn", "4g", 0, 0.1611, 0], ["P", "4i", 0.447, 0, 0.8427], ["S", "4i", 0.2593, 0, 0.2263], ["S", "8j", 0.2244, 0.3636, 0.2466]]}}, "notes_on_the_results": {"notes": ["Through its 6 S, Sn shares edges with 3 Sn, and corners with 6 P. Through its 3 S, P shares corners with 6 Sn.", "The strongest bonds, judged by their lengths, form chains, and the shortest contact between those is Sn–S at 3.29 Å.", "The formation energy is relative to grey Sn, black P (measured enthalpies usually start from red P or else from white P, which lies higher) and orthorhombic S₈.", "The crystal lies 76 meV per atom above another structure of this formula, a measured one (COD 7222638) in space group Pc. That structure has a formation energy of −0.429 eV per atom and 23.4 Å³ per atom, and is listed with 20 atoms in its primitive cell. On its own mesh of k-points, that structure's gap is 2.1 eV in r²SCAN+rVV10.", "No moments survive from a start with parallel spins.", "The band gap is indirect, from the zone-boundary point k = (0, 1, 0) to a point near k = (0.26, 1, −0.02). At their nearest, the two edges' k-points lie 0.27 Å⁻¹ apart. The least direct gap lies at a point near k = (0.14, 1, −0.01). Here k is in the reciprocal axes of the conventional cell."]}, "run_times": {"relaxation_and_ground_state": ["The learned potential PET-MAD, first guess at the structure, which DFT may not use (10 atoms): 13 s on 4 vCPUs (Intel Xeon).", "r²SCAN+rVV10 single point, 2 runs (10 atoms): 4 s (30 k-points) and 9 s (36 k-points, spin-polarised) on 4 vCPUs (AMD EPYC).", "r²SCAN+rVV10 relaxation, 2 runs (10 atoms): 8 s (180 k-points, 2 steps) and 10 s (36 k-points, 10 steps) on 16 vCPUs (AMD EPYC).", "r²SCAN+rVV10 single point with band energies (10 atoms, 36 k-points, bands at 98 k-points): 7 s on 16 vCPUs (AMD EPYC).", "r²SCAN+rVV10 single point with band energies, 3 runs (10 atoms, 36 k-points): from 5 s (bands at 15 k-points) to 8 s (bands at 30 k-points) on 4 vCPUs (AMD EPYC), summing to 19 s.", "r²SCAN+rVV10+SOC single point with band energies (10 atoms, 30 k-points, bands at 11 k-points): 7 s on 16 vCPUs (AMD EPYC).", "Together these used 12 vCPU-minutes."]}}